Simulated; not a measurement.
{"formula": "AuIn2", "space_group": "Fm-3m", "property": "shifts of the vibrations at Γ with pressure", "method": {"name": "harmonic modes at Γ, from force constants by perturbation theory in r²SCAN, in cells with 2% less and more volume, with the shape and atoms relaxed", "program": "The DFT code, with our own scripts for the modes and their slopes", "known_error": "In our only test on a metal, Sb, the slope was nearly twice the measured one, while in 14 insulators without moments, half of 62 measured slopes, all under 10 cm⁻¹ per GPa, were met within 0.4."}, "notes": ["A Grüneisen parameter is −d ln ν/d ln V, and a slope is that times the frequency over the bulk modulus, both at zero pressure and 0 K.", "In our tests, two codes' Grüneisen parameters differed by up to 0.15 for lines above 170 cm⁻¹, and mostly by up to 0.4 for those from 90 to 150, and none under 90 was compared. For a line near 90 cm⁻¹ that pressure softens fast, they were −5.9 and −4.4.", "The k-points can move a metal's low modes far: in our tests a denser mesh raised one by half in one metal, and made a large imaginary one real in another.", "The values leave out spin–orbit coupling."], "caution": "Some of these results are doubtful; see the notes after them.", "values": {"highest_mode_slope_cm-1_per_GPa": 4.6, "highest_mode_gruneisen_parameter": 2.5, "least_gruneisen_parameter_of_modes_from_50_cm-1": 2.0, "modes": [{"frequency_cm-1": 115, "symmetry": "T2g", "allowed_in": "Raman", "gruneisen_parameter": 2.0, "slope_cm-1_per_GPa": 3.5, "kinetic_energy_and_motion": "In 100%"}, {"frequency_cm-1": 119, "symmetry": "T1u", "allowed_in": "infrared", "gruneisen_parameter": 2.5, "slope_cm-1_per_GPa": 4.6, "kinetic_energy_and_motion": "Au 54%, In 46%"}], "bulk_modulus_GPa": 65}, "structure": {"cell": {"a": 6.571}, "sites": [["Au", "4a", 0, 0, 0], ["In", "8c", 0.25, 0.25, 0.25]], "relaxed_in": "r²SCAN", "starting_structure": "a measured one from the Crystallography Open Database"}, "ground_state": {"method": "r²SCAN", "program": "dft", "energy_above_hull_meV_per_atom": 0, "magnetic_order": "none"}, "notes_on_the_results": {"notes": ["If it's really a metal, free electrons largely hide the infrared lines.", "A separate calculation of its harmonic spectrum, by frozen waves, found no imaginary mode at its own wavevectors."]}, "run_times": {"this_property": ["r²SCAN relaxation in a fixed cell, 3 runs (3 atoms, 14×14×14 k-mesh, 1 step): 12 to 13 s each on 4 vCPUs (Intel Xeon), summing to 37 s.", "r²SCAN DFPT Γ-point phonons with their ground state, 3 runs (3 atoms, 14×14×14 k-mesh): 37 to 88 s each on 16 vCPUs, summing to 3.1 min.", "Together these used 53 vCPU-minutes."]}}